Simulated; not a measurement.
{"material": "Zr2Cu", "space_group": "I4/mmm (139)", "method": "Plane-wave PAW DFT in our DFT code, on a perfect, fully ordered crystal, which may really be disordered, or stable only at another pressure or temperature. The main method, r²SCAN, relaxed it at 0 K within its space group, and searched its primitive cell for a lower electronic or magnetic state. Its Fermi surface is in r²SCAN, PBEsol, LAK (the meta-GGA of Lebeda, Aschebrock and Kümmel), HSE06 and r²SCAN with spin–orbit coupling, all from that structure and any moments, with no further search. Spin–orbit coupling is left out unless it's named. The interpolated bands were cut into sheets at a row of energies, for a thermal mean at 295 K, and Chambers's formula was summed over the electrons' semiclassical orbits on them, without magnetic breakdown. Except in any section on phonons, the scattering isn't calculated. Every state is assumed to have either the same mean free path λ or the same relaxation time, whose size then cancels from the weak-field Hall coefficient.", "definitions": "The Hall tensor R is that of E = (R B) × J, and is negative for electrons. Its mean is a third of its trace. The Hall density is 1/|eR|, from that mean, and counts the carriers only for a single round pocket. ρλ is the resistivity times an equal path, and its mean is that of the mean conductivity. The Hall mobility is the size of the mean R over the mean resistivity, so in an anisotropic metal it mixes directions. It's left out where the anisotropy is extreme, or puts it above the mobility for every choice of axes. The ballistic conductance is per area of the named plane. x lies along a, y in the plane of a and b, and z at right angles to both.", "tests": "Our tests, as shares of a Hall tensor's largest component (or of 0.5e-10 m³/C, if that is more), for assumed scattering: in the main method, finer meshes and sheets moved about 4,000 metals' tensors at 0 K by a median 0.3%, about one in 100 by over 10%, and the worst by 56%. Our own sum over the triangles stands in for the orbits where the usual sheets failed, where ρλ differs over tenfold between directions, or where the tensors at 0 and 295 K lie very far apart. In PBEsol, VASP with BoltzTraP2 repeated 131 cells of up to 8 atoms within a median 2.5% for equal paths and 5% for equal times, though a tenth were over about 20% off, and the worst 73%. The finer settings moved the mean transverse magnetoresistance at 100 T nm by a median 0.3% of itself and up to 20%, where it's over 0.001%. HSE06's k-mesh is twice as coarse as the others', and neither it nor the phonons' meshes were tested.", "lab_check": "Our Hall coefficients missed their lab check, which was fixed beforehand for equal paths. In 15 nonmagnetic compounds at room temperature, two of them silicides and none an aluminide, the main method's differed from the measured ones by a median 59%, with one sign wrong, and 5 of 14 elements' signs were wrong too. For equal times the compounds' differed by 57%, with no sign wrong. With the phonons' own scattering they differed by 39%, with no sign wrong, in the 14 that gave a value. Most of the measurements are of films or were read off figures, and three doubtful ones were left out. Other studies of three of our worst misses, which we looked for only afterwards, differ from those used by up to tenfold and lie nearer to ours, so these figures may overstate our errors up to twofold.", "series": ["The Cu–Zr system: Hall coefficients", "Crystals in I4/mmm with 1 Cu and 2 X in the primitive cell: Hall coefficients", "Crystals in I4/mmm with 2 Zr and 1 X in the primitive cell: Hall coefficients"], "doubts": ["Some of these results are doubtful; see the notes after them."], "with_the_phonons'_scattering": {"method": "The linearised Boltzmann equation was solved at 295 K, at each functional's own 0 K lattice and without spin–orbit coupling, with harmonic phonons and their couplings from density-functional perturbation theory. It leaves out thermal expansion, anharmonicity, defects and all other scattering. The mean free path is ρλ over the resistivity, averaged over three axes.", "by_method": {"r²SCAN": {"Hall_coefficient_1e-10_m3_C": {"field along a": 3.5, "field along c": -0.125, "mean": 2.29}, "resistivity_uohm_cm": {"along a": 30.5, "along c": 39.3, "mean": 33.0}, "mean_free_path_nm": 4.97, "Hall_mobility_cm2_V_s": 7.0, "cell_lengths_A": [3.219, 3.219, 11.192]}, "RPBE": {"Hall_coefficient_1e-10_m3_C": {"field along a": 2.4, "field along c": -0.578, "mean": 1.41}, "resistivity_uohm_cm": {"along a": 26.1, "along c": 33.3, "mean": 28.2}, "mean_free_path_nm": 5.64, "Hall_mobility_cm2_V_s": 5.0, "cell_lengths_A": [3.257, 3.257, 11.312]}}, "no_result": {"PBEsol": "Its harmonic phonons have imaginary modes, of up to 0.49i meV, beside which the scattering has no converged value."}, "the_resistivity's_lab_check": "This method missed its lab check. At room temperature the main method differed from the measured phonon-limited resistivities of 10 compounds by a factor of 1.6 on average (7 too low). Studies of one compound can differ by 70%. It differed from 16 less certain values, most of which include defects' resistance, by a factor of 1.9 on average (15 too low)."}, "Hall_coefficient_at_295_K_for_assumed_scattering_1e-10_m3_C": {"r²SCAN": {"equal_mean_free_paths": {"field along a": -3.33, "field along c": -2.76, "mean": -3.14}, "equal_relaxation_times": {"field along a": 1.1, "field along c": -1.27, "mean": 0.31}}, "PBEsol": {"equal_mean_free_paths": {"field along a": -3.78, "field along c": -3.08, "mean": -3.55}, "equal_relaxation_times": {"field along a": 0.259, "field along c": -1.63, "mean": -0.37}}, "LAK": {"equal_mean_free_paths": {"field along a": -2.77, "field along c": -2.43, "mean": -2.66}, "equal_relaxation_times": {"field along a": 1.94, "field along c": -0.947, "mean": 0.979}}, "HSE06": {"equal_mean_free_paths": {"field along a": -2.62, "field along c": -2.64, "mean": -2.62}, "equal_relaxation_times": {"field along a": 1.92, "field along c": -1.28, "mean": 0.852}}, "r²SCAN with spin–orbit coupling": {"equal_mean_free_paths": {"field along a": -3.42, "field along c": -2.75, "mean": -3.2}, "equal_relaxation_times": {"field along a": 0.936, "field along c": -1.44, "mean": 0.144}}}, "its_mean_for_equal_paths": {"sign": "All 5 methods with a value have it negative, though they share that assumption.", "range_across_methods_1e-10_m3_C": 0.93, "as_percent_of_their_mean_size": 31.0, "equal_times_give_the_opposite_sign_in": ["r²SCAN", "LAK", "HSE06", "r²SCAN with spin–orbit coupling"]}, "by_band_in_r²SCAN_for_equal_paths": {"about": "The bands near the Fermi level, upwards in energy, but for those with next to no part. Two that a screw axis sticks together on a face of the zone count as one.", "bands": [{"percent_of_the_conductivity": 1.1, "part_of_the_mean_Hall_coefficient_1e-10_m3_C": 0.817}, {"percent_of_the_conductivity": 80.7, "part_of_the_mean_Hall_coefficient_1e-10_m3_C": 1.35}, {"percent_of_the_conductivity": 18.2, "part_of_the_mean_Hall_coefficient_1e-10_m3_C": -5.31}]}, "magnetoresistance": {"about": "The rise of the resistivity in a field, in % and to no finer than 0.001, for equal paths. It depends only on the field times the path. A mean is over fields and currents along x, y and z. These values have no lab check.", "transverse_mean": {"r²SCAN": {"100 T nm": 2.1, "1000 T nm": 49.0}, "PBEsol": {"100 T nm": 2.0, "1000 T nm": 45.0}, "LAK": {"100 T nm": 2.3, "1000 T nm": 53.0}, "HSE06": {"100 T nm": 2.4, "1000 T nm": 54.0}, "r²SCAN with spin–orbit coupling": {"100 T nm": 1.8, "1000 T nm": 48.0}}, "longitudinal_mean": {"r²SCAN": {"100 T nm": 1.0, "1000 T nm": 17.0}, "PBEsol": {"100 T nm": 1.1, "1000 T nm": 18.0}, "LAK": {"100 T nm": 1.1, "1000 T nm": 16.0}, "HSE06": {"100 T nm": 1.1, "1000 T nm": 17.0}, "r²SCAN with spin–orbit coupling": {"100 T nm": 0.83, "1000 T nm": 16.0}}, "in_r²SCAN_at_100_T_nm": {"field along x": {"current along x": 1.1, "current along y": 1.5, "current along z": 3.5}, "field along y": {"current along x": 1.5, "current along y": 1.1, "current along z": 3.5}, "field along z": {"current along x": 1.3, "current along y": 1.3, "current along z": 0.86}}}, "Fermi_surface": {"r²SCAN": {"rho_lambda_1e-16_ohm_m2": {"along a": 14.0, "along c": 22.6, "mean": 16.0}, "mean_speed_1e5_m_s": 4.87, "ballistic_conductance_1e15_S_m2": {"(001)": 0.358, "(100)": 0.513, "(110)": 0.496, "(101)": 0.504, "(111)": 0.495}}, "PBEsol": {"rho_lambda_1e-16_ohm_m2": {"along a": 13.2, "along c": 19.8, "mean": 14.9}, "mean_speed_1e5_m_s": 4.8, "ballistic_conductance_1e15_S_m2": {"(001)": 0.4, "(100)": 0.548, "(110)": 0.532, "(101)": 0.54, "(111)": 0.532}}, "LAK": {"rho_lambda_1e-16_ohm_m2": {"along a": 14.7, "along c": 25.5, "mean": 17.1}, "mean_speed_1e5_m_s": 4.78, "ballistic_conductance_1e15_S_m2": {"(001)": 0.328, "(100)": 0.485, "(110)": 0.468, "(101)": 0.476, "(111)": 0.467}}, "HSE06": {"rho_lambda_1e-16_ohm_m2": {"along a": 14.5, "along c": 27.3, "mean": 17.2}, "mean_speed_1e5_m_s": 5.35, "ballistic_conductance_1e15_S_m2": {"(001)": 0.31, "(100)": 0.49, "(110)": 0.472, "(101)": 0.48, "(111)": 0.471}}, "r²SCAN with spin–orbit coupling": {"rho_lambda_1e-16_ohm_m2": {"along a": 14.1, "along c": 23.0, "mean": 16.2}, "mean_speed_1e5_m_s": 4.84, "ballistic_conductance_1e15_S_m2": {"(001)": 0.352, "(100)": 0.508, "(110)": 0.491, "(101)": 0.499, "(111)": 0.491}}}, "at_0_K": {"Hall_coefficient_1e-10_m3_C": {"r²SCAN": {"equal_mean_free_paths": {"field along a": -3.88, "field along c": -2.78, "mean": -3.52}, "equal_relaxation_times": {"field along a": 0.661, "field along c": -0.78, "mean": 0.181}}}, "largest_change_of_a_component_with_finer_meshes_and_sheets_in_r²SCAN": {"equal_mean_free_paths": {"1e-10_m3_C": 0.007, "percent_of_the_largest_component": 0.2}, "equal_relaxation_times": {"1e-10_m3_C": 0.005, "percent_of_the_largest_component": 0.6}}}, "copper_calculated_likewise": {"Hall_coefficient_at_295_K_1e-10_m3_C": {"with_the_phonons'_scattering": {"r²SCAN": -0.399, "PBEsol": -0.389, "RPBE": -0.477}, "equal_mean_free_paths": {"r²SCAN": -0.357, "PBEsol": -0.358, "LAK": -0.35, "HSE06": -0.375}, "equal_relaxation_times": {"r²SCAN": -0.452, "PBEsol": -0.453, "LAK": -0.444, "HSE06": -0.472}}, "transverse_magnetoresistance_at_100_T_nm_percent": {"r²SCAN": 0.027, "PBEsol": 0.027, "LAK": 0.027, "HSE06": 0.028}}, "structure_in_r²SCAN": {"conventional_cell": {"lengths_A": [3.2186, 3.2186, 11.192], "angles_deg": [90.0, 90.0, 90.0]}, "primitive_vectors_A": [[-1.6093, 1.6093, 5.596], [1.6093, -1.6093, 5.596], [1.6093, 1.6093, -5.596]], "fractional_sites": [["Zr", 0.3463, 0.3463, 0.0], ["Zr", 0.6537, 0.6537, 0.0], ["Cu", 0.0, 0.0, 0.0]]}, "notes_on_the_results": {"doubts": ["Its lattice has imaginary harmonic phonons at 295 K in PBEsol, of up to 0.49i meV. Whether the real crystal keeps this structure wasn't calculated.", "The mean Hall coefficient's sign depends on the scattering: r²SCAN's for equal paths is the opposite of that for equal times and the phonons' own scattering in r²SCAN and RPBE, and so may be wrong."]}, "run_times": ["r²SCAN relaxation of the crystal, with a search for lower electronic states, in our DFT code (3 atoms): 573 s on 32 vCPUs (Intel Xeon).", "r²SCAN Fermi sheets at 295 K, with their orbits in a magnetic field, in our DFT code (3 atoms): 303 s on 16 vCPUs (AMD EPYC).", "r²SCAN Fermi sheets at 0 K, with their orbits in a magnetic field, in our DFT code, 2 runs (3 atoms): 27 to 94 s each on 16 vCPUs (AMD EPYC, Intel Xeon).", "PBEsol Fermi sheets at 295 K, with their orbits in a magnetic field, in our DFT code (3 atoms): 105 s on 16 vCPUs (AMD EPYC 9R45).", "LAK Fermi sheets at 295 K, with their orbits in a magnetic field, in our DFT code (3 atoms): 199 s on 16 vCPUs (AMD EPYC).", "HSE06 Fermi sheets at 295 K, with their orbits in a magnetic field, in our DFT code (3 atoms): 326 s on 16 vCPUs (Intel Xeon).", "r²SCAN with spin–orbit coupling Fermi sheets at 295 K, with their orbits in a magnetic field, in our DFT code (3 atoms): 89 s on 16 vCPUs (AMD EPYC 9R45).", "r²SCAN phonons and their Hall coefficient, in our DFT code (3 atoms): 2,277 s on 32 vCPUs (AMD EPYC 9755).", "PBEsol relaxation of the crystal, with a search for lower electronic states, in our DFT code (3 atoms): 540 s on 32 vCPUs (Intel Xeon).", "PBEsol phonons and their Hall coefficient, in our DFT code (3 atoms): 1,574 s on 32 vCPUs (Intel Xeon).", "RPBE relaxation of the crystal, with a search for lower electronic states, in our DFT code (3 atoms): 276 s on 32 vCPUs (Intel Xeon).", "RPBE phonons and their Hall coefficient, in our DFT code (3 atoms): 749 s on 32 vCPUs (AMD EPYC)."]}